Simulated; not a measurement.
{"formula": "CaFeOS", "space_group": "P6_3mc", "property": "electronic permittivity and Born charges", "method": {"name": "HSE06 perturbation theory, with the ions held, on the structure from r²SCAN, in its magnetic order and averaged over that order's domains", "program": "dft", "known_error": "In our tests of HSE06 on 15 magnetic insulators, beside four in which it gave no value or didn't finish, the electronic permittivity was typically 6% from the measured one, and no crystal's mean error was much over 10%, except in two compounds of Eu, whose values were 20 and 51% too high."}, "notes": ["The indices and the reflectance, at normal incidence, hold well below the gap and above the vibrations, and the polarisability is by Clausius and Mossotti's relation. A single permittivity is a mean over directions, and the single index and the reflectance follow from the mean electronic permittivity. The principal indices are listed lowest first, and the birefringence is their spread.", "Tensors have x along a and y in the plane of a and b, and a Born tensor is that of the atom at its site's listed position, with a row for each direction of the field.", "The structure's stability wasn't tested in HSE06.", "The remaining notes are on the crystal's structure and ground state.", "r²SCAN can choose the wrong magnetic order, or give one to a crystal that really has none.", "r²SCAN puts the magnetic metals Cr, Fe and Co too low in energy beside many of their compounds, so this crystal's energy above the hull may be too high."], "caution": "Some of these results are doubtful; see the notes after them.", "values": {"electronic_permittivity": 5.04, "refractive_index": 2.24, "principal_refractive_indices": [2.048, 2.337, 2.337], "birefringence": 0.289, "reflectance_below_the_gap": 0.147, "electronic_polarisability_Å3_per_formula_unit": 9.32, "electronic_permittivity_tensor": [[5.46, 0, 0], [0, 5.46, 0], [0, 0, 4.2]], "born_charges_e": [{"site": "Ca", "mean": 2.54, "tensor": [[2.45, 0, 0], [0, 2.45, 0], [0, 0, 2.71]]}, {"site": "Fe", "mean": 1.97, "tensor": [[2.03, 0, 0], [0, 2.03, 0], [0, 0, 1.87]]}, {"site": "O", "mean": -2.49, "tensor": [[-2.17, 0, 0], [0, -2.17, 0], [0, 0, -3.12]]}, {"site": "S", "mean": -2.02, "tensor": [[-2.3, 0, 0], [0, -2.3, 0], [0, 0, -1.46]]}]}, "structure": {"cell": {"a": 3.753, "c": 11.154}, "sites": [["Ca", "2b", "1/3", "2/3", 0], ["Fe", "2a", 0, 0, 0.2342], ["O", "2a", 0, 0, 0.0678], ["S", "2b", "1/3", "2/3", 0.3164]], "relaxed_in": "r²SCAN", "starting_structure": "a measured one from the Crystallography Open Database"}, "ground_state": {"method": "r²SCAN", "program": "dft", "energy_above_hull_meV_per_atom": 44, "magnetic_order": "antiferromagnetic"}, "notes_on_the_results": {"notes": ["Where the gap without exact exchange is narrow or closed, as it is here, HSE06's electronic permittivity can be far off.", "The remaining notes are on the crystal's structure and ground state.", "In its magnetic order, a distortion shifts atoms by up to 0.08 Å, which is averaged out in the structure that is given.", "Without a U, the gap in r²SCAN of a compound with moments on an open d shell can be several times too narrow."]}, "run_times": {"this_property": ["HSE06 single point (16 atoms, 30 k-points, spin-polarised): 51 s on 16 vCPUs (AMD EPYC).", "HSE06 DFPT permittivity and Born charges with their ground state (16 atoms, 30 k-points, spin-polarised): 36 min on 32 vCPUs (AMD EPYC).", "Together these used 19 vCPU-hours."]}}